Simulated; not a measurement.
{"formula": "Na6Mg2(CO3)4(SO4)", "space_group": "Fd-3", "property": "elastic stiffness", "method": {"name": "r²SCAN, from the stresses under strains of about 1% with the atoms relaxed, at 0 K", "program": "dft", "known_error": "In our tests of r²SCAN on semiconductors and insulators without moments, the bulk modulus was typically 6% from the measured one (167 crystals), and the shear modulus 4%, mostly too high (57)."}, "notes": ["The constants are the independent ones, in Voigt's notation.", "The first three moduli are a polycrystal's, as Hill's means of Reuss's and Voigt's bounds, and they give the sound speeds and the Debye temperature. The hydrostatic bulk modulus is a single crystal's, in the limit of zero pressure. The minimum conductivity is Cahill's estimate of what vibrations alone would carry in the same solid fully disordered, at high temperature, and isn't the crystal's.", "An elastically stable crystal can still have unstable vibrations.", "The remaining notes are on the crystal's structure and ground state.", "The gap in r²SCAN is typically 20 to 30% too narrow, by our tests."], "caution": "The crystal's structure or ground state is in some doubt; see the notes after the results.", "values": {"bulk_modulus_GPa": 63.4, "shear_modulus_GPa": 38.1, "young_modulus_GPa": 95.3, "poisson_ratio": 0.25, "elastically_stable": true, "elastic_constants_GPa": {"C11": 112, "C12": 39.2, "C44": 39.5}, "density_g_per_cm3": 2.62, "hydrostatic_bulk_modulus_GPa": 63.4, "bulk_modulus_bounds_GPa": [63.4, 63.4], "shear_modulus_bounds_GPa": [38.1, 38.2], "universal_anisotropy_index": 0.02, "bulk_over_shear_modulus": 1.66, "young_moduli_along_x_y_z_GPa": [91.3, 91.3, 91.3], "linear_compressibilities_along_x_y_z_per_TPa": [5.26, 5.26, 5.26], "longitudinal_sound_speed_km_per_s": 6.61, "transverse_sound_speed_km_per_s": 3.82, "mean_sound_speed_km_per_s": 4.24, "debye_temperature_K": 560, "minimum_lattice_thermal_conductivity_W_per_m_K": 1.6}, "measured": ["Measured: density 2.549 g/cm³ (tychite).", "Measured: density 2.59 g/cm³ (tychite).", "Measured: density 2.59 g/cm³ (tychite, calculated from X-ray cell)."], "structure": {"origin_choice": 2, "cell": {"a": 13.843}, "sites": [["Na", "48f", 0.4074, 0.125, 0.125], ["Mg", "16c", 0, 0, 0], ["C", "32e", 0.218, 0.218, 0.218], ["S", "8b", 0.625, 0.625, 0.625], ["O", "32e", 0.437, 0.437, 0.437], ["O", "96g", 0.0172, 0.1031, 0.2759]], "relaxed_in": "r²SCAN", "starting_structure": "a measured one from the Crystallography Open Database"}, "ground_state": {"method": "r²SCAN", "program": "dft", "energy_above_hull_meV_per_atom": 0, "magnetic_order": "none"}, "notes_on_the_results": {"notes": ["The remaining notes are on the crystal's structure and ground state.", "Learned potentials relaxed some other structures of this formula and put them higher, and DFT didn't calculate them, so one may still be lower."]}, "run_times": {"this_property": ["r²SCAN relaxation in a fixed cell for the elastic constants, 3 runs (58 atoms, 3×3×3 k-mesh): from 7 s (1 step) to 67 s (6 steps) on 16 vCPUs, summing to 1.8 min."]}}